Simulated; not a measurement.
{"title": "On fluorinated monoclinic ZrO₂(-111), with 18.0 F per nm², one Zr atom takes 3 Me₂amd in exchange for the surface's halide", "sort": "ligand exchange", "process": "A model of a step in thermal atomic layer etching. Materials and reagents are varied systematically, so this pair needn't be a known or workable etch.", "surface": "fluorinated monoclinic ZrO₂(-111), with 18.0 F per nm². The reacting atom is one of the top Zr atoms, chosen for its bonds to F. As prepared it has 5 F and 3 O as neighbours, of which 1 F is terminal. But the starting surface here is a rebuilt form that a search found, 0.85 eV below the prepared one in r²SCAN+rVV10, in which the Zr atom has already come out onto the surface, 6.4 Å from its site, and has 6 F as neighbours. An O and an F have also traded sites 8 Å from that atom, which gives 0.2 eV of that gain.", "notation": "Each energy is that of its equation's right side less the left, so it's negative where energy is released. What isn't in square brackets is a gas. Me₂amd is N,N'-dimethylacetamidinate.", "series": [{"series": "On fluorides and fluorinated surfaces, a metal atom takes 3 Me₂amd in exchange for the surface's halide", "what_changes": "the surface", "here": "fluorinated monoclinic ZrO₂(-111), with 18.0 F per nm²"}, {"series": "On fluorinated monoclinic ZrO₂(-111), with 18.0 F per nm², one Zr atom takes 3 of an anionic ligand in exchange for the surface's halide", "what_changes": "the ligand", "here": "Me₂amd"}, {"series": "On fluorinated monoclinic ZrO₂(-111), with 18.0 F per nm², one Zr atom takes one Me₂amd after another", "what_changes": "their number", "here": 3}], "method": {"slab": "The slab was cut from the bulk crystal, with 3 trilayers, of which the lowest is held. Some of the top layer's O were each exchanged for two F, at places that were sought with the learned potential PET-MAD and ranked in r²SCAN+rVV10. That layer is an oxyfluoride, with about a quarter of the F below the surface. Its back has the same ending, which is held too. For this record DFT relaxed all but the 48 held atoms of the slab's 132 (Zr₃₆O₄₈F₄₈), in a periodic cell of 11.97 by 12.18 Å at 114° (1.33 nm²) that is 30 Å high.", "dft": "Plane-wave PAW DFT in our DFT code, with a cutoff of 570 eV (around which the plane waves fade out), the Γ point alone, Gaussian smearing of 0.02 eV and a dipole correction. Each gas is one molecule in a box, at the same cutoff. Structures were converged on r²SCAN+rVV10's own forces, to 0.03 eV/Å unless a doubt says otherwise, by our optimiser, in which a learned potential only chooses the next point. Each energy is then a single point with a search for lower electronic states, magnetic ones included. The values in HSE06-D3(BJ), rev-vdW-DF2, RPBE and ωB97M-V are such single points on r²SCAN+rVV10's structures, and not those methods' own minima or saddles. RPBE has no dispersion term, so can put a state that dispersion binds, as it does a large adsorbed molecule, far too high.", "search": "Each changed surface was searched with the potential PET-MAD-S 1.6, learned from r²SCAN without spin, with D3(BJ) added, in 480 to 768 relaxations from random starts, short hot dynamics, ligands placed anew and hops of anions. Only forms in which every ligand is whole and bonded to the reacting atom, and no other metal atom has moved by over 1.6 Å, were counted. Those counts include a deeper search, from new starts and with more moves of anions, for the starting surface, the surface with 2 Me₂amd on its Zr atom and 2 F fewer, the surface with 3 Me₂amd on its Zr atom and 3 F fewer and the surface without its Zr atom and 4 F. The prepared surface stays the start unless DFT puts another form over 0.1 eV lower. For the surface with 2 Me₂amd on its Zr atom and 2 F fewer, DFT also relaxed a form that was found from another start, or on the matching slab of Hf. For the surface with 3 Me₂amd on its Zr atom and 3 F fewer, DFT also relaxed a form that was found from another start, or on the matching slab of Hf. A further search began from a form of the state before that DFT had relaxed. The vacancy was also searched without the limit on moves, which found nothing over 0.1 eV below the given form. More starts were then made from these states' forms and their relatives' (with other ligands, or more or fewer, on this slab or a like one), and most were first relaxed and ranked with a second learned potential. Such a start led DFT to the given form of [the starting surface] and [the surface without its Zr atom and 4 F]. This record's counts and times leave out that ranking, and the starts that weren't kept. Molecules' shapes and spins were searched with the learned potential OrbMol-v2. DFT relaxed the lowest one or few of each, and its own lowest is given. A lower form may exist."}, "known_errors": ["This sort missed our check against the temperatures at which chlorosilanes and TiCl₄ begin to etch fluoride powders, which tests only an order. Over 17 cases, the energy of an atom's whole removal from one flat face in r²SCAN+rVV10 put 28 of 38 like pairs (74%) in the measured order, where the mark was 75% and chance gives 50%. Those cases rest on seven slabs, and no other ligand or sort of surface was tested.", "A search with twice the effort and another seed led DFT to a form of one of the changed surfaces over 0.1 eV lower in 11 of 46 repeated cases (by up to 1.33 eV). Those repeats were made without any deeper search. On halides, slabs with 1.5 to 2.1 times the atoms changed 12 cases' energies by 0.076 eV on average (2.1% of their mean size), and by at most 0.22. VASP, on the same structures and where it found the same total moments, changed 26 cases' energies by 0.035 eV on average (1.3% of their mean size), and by at most 0.18. A finer k-mesh changed 24 cases' energies by 0.007 eV on average (0.2% of their mean size), and by at most 0.08.", "With two or more ligands on the atom, one search alone can miss a far lower form. ", "Molecules and crystals passed our check of the changes between like cases, against measured or tabulated enthalpies, which include the vibrations that these energies lack. r²SCAN+rVV10's mean errors, with their shares of the enthalpies' mean size, were 0.17 eV (5%) for 19 sublimations of halides, 0.10 eV (9%) for 13 gaseous dimers and adducts, 0.31 eV (33%) for 9 gas reactions that each exchange two to four F for Cl (half of it from InF₃ alone) and 0.33 eV (35%) for 4 reactions that form gaseous acetylacetonates. In the first two groups its values mostly lie above the enthalpies. On r²SCAN+rVV10's structures the four shares were 4, 8, 50 and 52% in HSE06-D3(BJ); 11, 10, 39 and 46% in rev-vdW-DF2; 43, 42, 41 and 53% in RPBE; 4, 5, 35 and 24% in ωB97M-V.", "Energies are electronic ones, extrapolated to no smearing, with no zero-point, thermal or entropy terms and no spin–orbit coupling. They hold for this slab and coverage, and the slab's size wasn't varied for this case.", "These are differences between minima. No barrier was calculated, nor any decomposition of the ligands, and each gas is the one written molecule, though some would condense or form larger ones."], "doubts": ["Some of these results are doubtful; see the notes after them."], "values": [{"quantity": "energy to take up the last ligand from its acid", "definition": "[the surface with 2 Me₂amd on its Zr atom and 2 F fewer] + H(Me₂amd) → [the surface with 3 Me₂amd on its Zr atom and 3 F fewer] + HF", "eV": {"r²SCAN+rVV10": 0.5, "HSE06-D3(BJ)": 0.49, "rev-vdW-DF2": 0.59, "RPBE": 2.04, "ωB97M-V": 0.35}, "agreement": "The 4 methods with dispersion agree on the sign, and span 0.24 eV, or 48% of r²SCAN+rVV10's value. RPBE, without dispersion, has the same sign as r²SCAN+rVV10."}, {"quantity": "energy for the atom to leave with its ligands", "definition": "[the surface with 3 Me₂amd on its Zr atom and 3 F fewer] → [the surface without its Zr atom and 4 F] + ZrF(Me₂amd)₃", "eV": {"r²SCAN+rVV10": 3.95, "HSE06-D3(BJ)": 4.02, "rev-vdW-DF2": 3.13, "RPBE": -0.46, "ωB97M-V": 4.23}, "agreement": "The 4 methods with dispersion agree on the sign, and span 1.10 eV, or 28% of r²SCAN+rVV10's value. RPBE, without dispersion, has the opposite sign to r²SCAN+rVV10."}, {"quantity": "energy for the atom to leave as its plain halide", "definition": "[the starting surface] → [the surface without its Zr atom and 4 F] + ZrF₄", "eV": {"r²SCAN+rVV10": 2.66, "HSE06-D3(BJ)": 2.46, "rev-vdW-DF2": 2.09, "RPBE": 0.89, "ωB97M-V": 2.71}, "agreement": "The 4 methods with dispersion agree on the sign, and span 0.62 eV, or 23% of r²SCAN+rVV10's value. RPBE, without dispersion, has the same sign as r²SCAN+rVV10."}, {"quantity": "energy of the whole removal from this site", "definition": "[the starting surface] + 3 H(Me₂amd) → [the surface without its Zr atom and 4 F] + ZrF(Me₂amd)₃ + 3 HF", "eV": {"r²SCAN+rVV10": 4.07, "HSE06-D3(BJ)": 3.76, "rev-vdW-DF2": 3.58, "RPBE": 3.5, "ωB97M-V": 4.0}, "agreement": "The 4 methods with dispersion agree on the sign, and span 0.49 eV, or 12% of r²SCAN+rVV10's value. RPBE, without dispersion, has the same sign as r²SCAN+rVV10."}], "notes": ["With 2 Me₂amd, 1 of the surface's own O has changed site. That state's energy includes this, on which the methods can differ much.", "With 3 Me₂amd, 1 of the surface's own O has changed site. That state's energy includes this, on which the methods can differ much."], "states": {"about": "All of these are r²SCAN+rVV10's, unless a key names another method. An atom's number is its place in the cell, and a bonded neighbour is any atom within about 1.3 times the sum of the covalent radii. A slab's gap and edges are those of the whole thin slab at its k-points, surface states and underside included, so they aren't the material's own. Where a molecule has no bound empty level, its LUMO is a state of its box. The dipole is the whole cell's, and is positive where its positive end is on top. Numbers differ from state to state. Positions are those of the reacting atom, its ligands and their bonded neighbours, or of the atoms around a vacancy, with the vacuum along +z.", "each": [{"state": "the starting surface", "formula": "Zr₃₆O₄₈F₄₈", "other_starts_relaxed_by_dft_lie_higher_by_eV": [0.19, 0.33, 0.33, 0.37, 0.37, 0.43, 0.43, 0.85], "bonded_neighbours_Å": {"Zr112": "F128 1.89, F131 1.89, F95 1.90, F124 2.22, F130 2.22, F127 2.24"}, "bonds_that_tie_it_to_the_surface_Å": {"Zr112": [2.22, 2.22, 2.24]}, "bader_charges_e": {"Zr112": 2.82}, "gap_eV": {"r²SCAN+rVV10": 4.6, "HSE06-D3(BJ)": 5.74}, "band_edges_from_the_vacuum_eV": {"r²SCAN+rVV10": {"highest_filled": -9.79, "lowest_empty": -5.18}, "HSE06-D3(BJ)": {"highest_filled": -10.65, "lowest_empty": -4.91}}, "dipole_e_Å": -0.2, "positions_Å": "F95 0.27 -3.77 18.82; Zr112 -0.48 -2.16 18.16; F124 -1.20 -0.70 16.65; F127 0.88 -2.41 16.40; F128 -1.99 -1.82 19.26; F130 -1.85 -3.40 16.92; F131 0.73 -0.84 18.77"}, {"state": "the surface with 2 Me₂amd on its Zr atom and 2 F fewer", "formula": "Zr₃₆C₈H₁₈N₄O₄₈F₄₆", "other_starts_relaxed_by_dft_lie_higher_by_eV": [0.18, 0.22, 0.22, 0.22, 0.22, 1.4, 1.44, 1.58, 1.65], "bonded_neighbours_Å": {"Zr112": "F120 2.12, F128 2.15, F116 2.30, N146 2.15, N135 2.18, N131 2.19, N150 2.22, C148 2.59, C133 2.59"}, "bonds_that_tie_it_to_the_surface_Å": {"Zr112": [2.12, 2.15, 2.3]}, "ligands'_bonds_to_metal_atoms_Å": ["Me₂amd: N131–Zr112 2.19, C133–Zr112 2.59, N135–Zr112 2.18", "Me₂amd: N146–Zr112 2.15, C148–Zr112 2.59, N150–Zr112 2.22"], "rise_from_its_starting_place_Å": -0.1, "bader_charges_e": {"Zr112": 2.65, "N131": -1.31, "N135": -1.33, "N146": -1.3, "N150": -1.34, "sum over the ligands": -0.93}, "gap_eV": {"r²SCAN+rVV10": 2.31, "HSE06-D3(BJ)": 3.18}, "dipole_e_Å": 1.33}, {"state": "the surface with 3 Me₂amd on its Zr atom and 3 F fewer", "formula": "Zr₃₆C₁₂H₂₇N₆O₄₈F₄₅", "other_starts_relaxed_by_dft_lie_higher_by_eV": [0.45, 0.52, 0.64, 0.9, 1.52, 1.52, 1.71, 2.19], "bonded_neighbours_Å": {"Zr111": "N145 2.18, N160 2.24, N164 2.25, N134 2.28, N149 2.29, N130 2.49, F127 2.20, F119 2.21, C162 2.62, C147 2.68, C132 2.75"}, "bonds_that_tie_it_to_the_surface_Å": {"Zr111": [2.2, 2.21]}, "ligands'_bonds_to_metal_atoms_Å": ["Me₂amd: N130–Zr102 2.34, N130–Zr111 2.49, N134–Zr111 2.28", "Me₂amd: N145–Zr111 2.18, C147–Zr111 2.68, N149–Zr111 2.29", "Me₂amd: N160–Zr111 2.24, C162–Zr111 2.62, N164–Zr111 2.25"], "rise_from_its_starting_place_Å": 0.07, "bader_charges_e": {"Zr111": 2.6, "N130": -1.29, "N134": -1.32, "N145": -1.33, "N149": -1.33, "N160": -1.3, "N164": -1.31, "sum over the ligands": -1.56}, "gap_eV": {"r²SCAN+rVV10": 1.89, "HSE06-D3(BJ)": 2.75}, "band_edges_from_the_vacuum_eV": {"r²SCAN+rVV10": {"highest_filled": -4.55, "lowest_empty": -2.66}, "HSE06-D3(BJ)": {"highest_filled": -5.1, "lowest_empty": -2.35}}, "dipole_e_Å": 1.7, "positions_Å": "Zr102 -1.74 -0.28 14.70; Zr111 -0.32 -2.23 18.23; F119 0.83 -2.42 16.36; F127 -1.73 -3.29 16.93; N130 -1.60 -0.47 17.03; C131 -3.03 -0.36 17.42; C132 -0.78 0.43 17.71; C133 -1.24 1.80 18.11; N134 0.37 -0.07 18.03; C135 1.37 0.75 18.69; H136 -3.63 0.26 16.74; H137 -3.47 -1.35 17.45; H138 -3.15 0.08 18.41; H139 -1.39 1.83 19.19; H140 -0.47 2.52 17.86; H141 -2.17 2.08 17.61; H142 1.02 1.06 19.68; H143 1.59 1.65 18.11; H144 2.29 0.18 18.80; N145 0.19 -4.28 18.76; C146 -0.40 -5.60 18.70; C147 1.51 -4.07 18.88; C148 2.52 -5.17 18.99; N149 1.81 -2.78 18.85; C150 3.17 -2.30 18.81; H151 0.08 -6.25 17.96; H152 -0.37 -6.11 19.67; H153 -1.44 -5.51 18.40; H154 3.18 -4.98 19.84; H155 2.04 -6.13 19.12; H156 3.15 -5.21 18.10; H157 3.89 -3.09 18.58; H158 3.45 -1.84 19.76; H159 3.27 -1.54 18.04; N160 -0.35 -1.69 20.40; C161 0.66 -1.68 21.43; C162 -1.49 -2.36 20.57; C163 -1.87 -3.06 21.84; N164 -2.20 -2.42 19.45; C165 -3.40 -3.23 19.38; H166 1.52 -1.12 21.07; H167 0.31 -1.19 22.35; H168 1.02 -2.68 21.69; H169 -1.49 -4.08 21.80; H170 -2.95 -3.11 21.95; H171 -1.43 -2.57 22.71; H172 -4.23 -2.77 19.92; H173 -3.70 -3.35 18.34; H174 -3.25 -4.24 19.78"}, {"state": "H(Me₂amd)", "formula": "C₄H₁₀N₂", "other_starts_relaxed_by_dft_lie_higher_by_eV": [0.05], "bonded_neighbours_Å": {"H1": "N2 1.00"}, "bader_charges_e": {"H1": 0.39, "N6": -1.24}}, {"state": "HF", "formula": "HF", "bonded_neighbours_Å": {"H1": "F2 0.92"}, "bader_charges_e": {"H1": 0.72, "F2": -0.72}}, {"state": "the surface without its Zr atom and 4 F", "formula": "Zr₃₅O₄₈F₄₄", "other_starts_relaxed_by_dft_lie_higher_by_eV": [0.06, 0.09, 0.1, 0.12, 0.15, 1.17, 1.21, 1.3, 1.33, 1.37], "bonded_neighbours_Å": {"F123": "Zr105 1.89", "F126": "Zr111 1.89", "F121": "Zr102 1.89", "Zr105": "F123 1.89, F99 2.23, O92 2.12, O109 2.15, O89 2.19, O86 2.23, O79 2.25", "F124": "Zr106 1.90", "Zr112": "F127 1.88, F117 2.12, F100 2.24, F114 2.41, O85 2.06, O109 2.15, O89 2.16", "Zr106": "F124 1.90, F119 2.19, O88 2.11, O108 2.13, O85 2.16, O91 2.25, O80 2.30"}, "gap_eV": {"r²SCAN+rVV10": 4.55, "HSE06-D3(BJ)": 5.69}, "dipole_e_Å": 0.01, "positions_Å": "Zr105 8.45 9.46 14.56; Zr106 14.61 13.20 14.60; Zr112 11.37 10.92 15.24; F121 5.50 10.90 16.69; F123 8.24 9.57 16.44; F124 14.81 12.93 16.47; F126 4.81 7.33 17.01"}, {"state": "ZrF(Me₂amd)₃", "formula": "ZrC₁₂H₂₇N₆F", "other_starts_relaxed_by_dft_lie_higher_by_eV": [0.01], "bonded_neighbours_Å": {"Zr1": "F2 1.95, N18 2.24, N33 2.24, N3 2.26, N22 2.28, N37 2.28, N7 2.29, C35 2.64, C20 2.66, C5 2.72"}, "bader_charges_e": {"Zr1": 2.61, "F2": -0.73, "N3": -1.32, "N7": -1.33, "N18": -1.31, "N22": -1.31, "N33": -1.3, "N37": -1.31}, "homo_lumo_gap_eV": {"r²SCAN+rVV10": 3.66, "HSE06-D3(BJ)": 4.47}, "positions_Å": "Zr1 9.88 10.45 10.22; F2 10.02 12.29 10.86; N3 8.28 10.04 11.77; C4 7.47 10.71 12.74; C5 8.13 8.76 11.45; C6 7.14 7.83 12.08; N7 8.97 8.37 10.49; C8 8.99 7.01 10.01; H9 7.80 11.75 12.80; H10 6.40 10.72 12.48; H11 7.56 10.28 13.74; H12 7.65 6.98 12.53; H13 6.47 7.43 11.31; H14 6.54 8.33 12.83; H15 8.05 6.72 9.53; H16 9.77 6.91 9.26; H17 9.19 6.28 10.81; N18 11.82 9.48 9.71; C19 12.41 8.80 8.58; C20 12.00 9.03 10.96; C21 12.83 7.83 11.29; N22 11.29 9.71 11.84; C23 11.15 9.27 13.21; H24 13.48 9.01 8.48; H25 12.29 7.71 8.63; H26 11.91 9.14 7.67; H27 12.24 6.92 11.13; H28 13.15 7.84 12.33; H29 13.71 7.77 10.64; H30 10.55 10.01 13.75; H31 10.64 8.30 13.29; H32 12.11 9.19 13.72; N33 10.03 11.11 8.08; C34 11.05 11.85 7.37; C35 8.77 11.54 8.09; C36 8.30 12.70 7.26; N37 8.02 10.89 8.96; C38 6.65 11.25 9.22; H39 12.03 11.47 7.67; H40 10.97 11.74 6.29; H41 11.04 12.92 7.60; H42 7.22 12.68 7.13; H43 8.56 13.63 7.77; H44 8.78 12.71 6.29; H45 6.04 11.21 8.31; H46 6.23 10.53 9.92; H47 6.54 12.25 9.66"}, {"state": "ZrF₄", "formula": "ZrF₄", "bonded_neighbours_Å": {"Zr1": "F5 1.90, F3 1.90, F2 1.90, F4 1.90"}, "bader_charges_e": {"Zr1": 2.75, "F5": -0.69}}]}, "notes_on_the_results": {"doubts": ["In the surface with 2 Me₂amd on its Zr atom and 2 F fewer, 5 atoms that lay over 6 Å from the site have moved by over 0.9 Å, so its energy includes a wider rearrangement, and may depend on the cell.", "In the surface with 3 Me₂amd on its Zr atom and 3 F fewer, 4 atoms that lay over 6 Å from the site have moved by over 0.9 Å, so its energy includes a wider rearrangement, and may depend on the cell."]}, "run_times": ["r²SCAN+rVV10 relaxation in our DFT code, with the learned potential PET-MAD choosing the steps, 59 runs (127 to 174 atoms): 41 to 715 s each on 16 vCPUs (AMD EPYC, AMD EPYC 9755, Intel Xeon).", "r²SCAN+rVV10 single point in our DFT code, with a search for lower electronic states, 59 runs (127 to 174 atoms): 79 to 802 s each on 16 vCPUs (AMD EPYC, AMD EPYC 9755, Intel Xeon, Intel Xeon 6975P-C).", "search for low forms with the learned potential PET-MAD and D3(BJ), 15 runs (127 to 174 atoms): 1,265 to 8,364 s each on 16 vCPUs (AMD EPYC, Intel Xeon).", "search for low forms with the learned potential PET-MAD and D3(BJ), 2 runs (132 atoms): 2,909 to 4,368 s each on 32 vCPUs (AMD EPYC, Intel Xeon).", "rev-vdW-DF2 single point in our DFT code, with a search for lower electronic states, 5 runs (127 to 174 atoms): 67 to 335 s each on 16 vCPUs (AMD EPYC, AMD EPYC 9755, Intel Xeon).", "RPBE single point in our DFT code, with a search for lower electronic states, 5 runs (127 to 174 atoms): 63 to 87 s each on 16 vCPUs (AMD EPYC, AMD EPYC 9755, Intel Xeon).", "HSE06-D3(BJ) single point in our DFT code, with a search for lower electronic states, 5 runs (127 to 174 atoms): 18 to 28 s each on one H100.", "ωB97M-V single point in our DFT code, with a search for lower electronic states, 5 runs (127 to 174 atoms): 46 to 66 s each on one H100.", "search for a molecule's low forms with the learned potential OrbMol-v2, 4 runs (2 to 47 atoms): 13 to 480 s each on 8 vCPUs (AMD EPYC, Intel Xeon).", "r²SCAN+rVV10 relaxation of a molecule in our DFT code, with the learned potential OrbMol-v2 choosing the steps, 6 runs (2 to 47 atoms): 12 to 200 s each on 16 vCPUs (AMD EPYC, Intel Xeon).", "r²SCAN+rVV10 single point of a molecule in our DFT code, with a search for lower electronic states, 4 runs (2 to 16 atoms): 32 to 47 s each on 8 vCPUs (AMD EPYC).", "rev-vdW-DF2 single point of a molecule in our DFT code, with a search for lower electronic states, 3 runs (2 to 16 atoms): 18 to 47 s each on 8 vCPUs (AMD EPYC).", "RPBE single point of a molecule in our DFT code, with a search for lower electronic states, 3 runs (2 to 16 atoms): 9 to 29 s each on 8 vCPUs (AMD EPYC).", "HSE06-D3(BJ) single point of a molecule in our DFT code, with a search for lower electronic states, 2 runs (16 to 47 atoms): 27 to 160 s each on 16 vCPUs (AMD EPYC).", "ωB97M-V single point of a molecule in our DFT code, with a search for lower electronic states (16 atoms): 129 s on 16 vCPUs (AMD EPYC).", "HSE06-D3(BJ) single point of a molecule in our DFT code, with a search for lower electronic states (2 atoms): 19 s on 8 vCPUs (AMD EPYC).", "ωB97M-V single point of a molecule in our DFT code, with a search for lower electronic states (2 atoms): 66 s on 8 vCPUs (AMD EPYC).", "r²SCAN+rVV10 single point of a molecule in our DFT code, with a search for lower electronic states, 2 runs (47 atoms): 82 to 178 s each on 16 vCPUs (AMD EPYC, Intel Xeon).", "rev-vdW-DF2 single point of a molecule in our DFT code, with a search for lower electronic states (47 atoms): 93 s on 16 vCPUs (Intel Xeon).", "RPBE single point of a molecule in our DFT code, with a search for lower electronic states (47 atoms): 31 s on 16 vCPUs (AMD EPYC).", "a run of our DFT code that needed more memory (47 atoms): 479 s on 16 vCPUs (Intel Xeon).", "ωB97M-V single point of a molecule in our DFT code, with a search for lower electronic states (47 atoms): 819 s on 32 vCPUs (Intel Xeon).", "HSE06-D3(BJ) single point of a molecule in our DFT code, with a search for lower electronic states (5 atoms): 12 s on one H200.", "ωB97M-V single point of a molecule in our DFT code, with a search for lower electronic states (5 atoms): 14 s on one H200."]}